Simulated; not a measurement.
{"formula": "Mg2Pb", "space_group": "Fm-3m", "property": "relaxed structure and ground state", "method": {"name": "BLYP", "program": "dft", "in_general": "The crystal is relaxed with density functional theory in a plane-wave PAW code, using BLYP, a GGA functional, with spin. DFT starts from a learned potential's guess (PET-MAD or PET-OMat) where that lies near the starting structure, and from the starting structure too where the guess goes far. A few collinear magnetic orders are tried wherever a moment survives, and the relaxation keeps the starting symmetry unless such an order lowers it. All this is at 0 K, for perfectly ordered crystals, without zero-point energy, spin–orbit coupling, a Hubbard U or long-range dispersion forces."}, "values": {"volume_Å3_per_atom": 28.65, "density_g_per_cm3": 4.94, "formation_energy_eV_per_atom": -0.185, "band_gap_eV": 0.0, "magnetic_order": "none"}, "structure": {"cell": {"a": 7.006}, "sites": [["Mg", "8c", 0.25, 0.25, 0.25], ["Pb", "4a", 0, 0, 0]], "relaxed_in": "BLYP", "starting_structure": "a measured one from the Crystallography Open Database", "before_relaxation": {"space_group": "Fm-3m", "cell": {"a": 6.815}, "sites": [["Mg", "8c", 0.25, 0.25, 0.25], ["Pb", "4a", 0, 0, 0]]}}, "measured": ["Measured at an unlisted temperature: a = 6.815 Å (Fässler and Kronseder, Zeitschrift für Kristallographie - New Crystal Structures 214, 438, 1999; COD 8101623). The relaxed volume is 8.7% larger."], "notes_on_the_results": {"notes": ["Relaxed Mg₂Pb: space group Fm-3m, 3 atoms in the primitive cell, 28.65 Å³ per atom, 4.94 g/cm³", "Neighbours: Mg has 4 Pb at 3.03 Å and 6 Mg at 3.50 Å. Pb has 8 Mg at 3.03 Å [cube].", "Formation energy: −0.185 eV per atom, from hcp Mg (space group P6_3/mmc) and fcc Pb (space group Fm-3m).", "Magnetism: no moments survive from a start with parallel spins.", "Band gap (BLYP): none, as the valence and conduction bands overlap, by at least 0.28 eV. The density of states at the Fermi level, averaged over about 0.1 eV, is 0.11 per eV per atom."]}, "run_times": {"this_calculation": ["BLYP single point, 3 runs (3 atoms): from 1 s (5×5×5 k-mesh, spin-polarised) to 1 s (7×7×7 k-mesh, light settings) on 4 vCPUs (Intel Xeon), summing to 3 s.", "BLYP relaxation, 2 runs (3 atoms): 4 s (8×8×8 k-mesh, 5 steps) and 30 s (14×14×14 k-mesh, 3 steps) on 4 vCPUs (Intel Xeon).", "BLYP single point with band energies, 3 runs (3 atoms, 8×8×8 k-mesh): from 4 s (bands at 18 k-points) to 15 s (bands at 298 k-points) on 4 vCPUs (Intel Xeon), summing to 28 s.", "Together these used 4.3 vCPU-minutes."]}}